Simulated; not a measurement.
{"formula": "Dy2O3", "space_group": "Ia-3", "property": "point defect", "of": {"defect": "Sn on Dy's site", "site": ["Dy", "8a", 0, 0, 0]}, "method": {"name": "r²SCAN supercell at one k-point, searched from several starting structures in PBEsol, corrected for its size, and set against HSE06's band edges, with the energies of the states that are stable or nearly so from a larger supercell of 160 atoms", "program": "VASP 6.6.1, with our DFT code for the band edges and the permittivity, and pydefect 0.10.1 for the correction", "known_error": "Twenty donors' levels were 0.15 eV from measured ones on average, but the seven deeper than 0.1 eV were 0.4 off and the worst 1.4; formation energies were 0.5 eV off for Schottky and Frenkel pairs, nearly all in halides, and a like calculation of neutral oxygen vacancies was 0.8 eV off; those tests had no larger supercell."}, "notes": ["Aligned by the mean electrostatic potential, HSE06's valence-band top lies 0.71 eV below r²SCAN's, and its conduction-band bottom 0.25 eV above r²SCAN's, whose gap is 4.52 eV with the supercell's settings. The 4f electrons of Dy are held in the core, so any band edge, level or trapping that they would bring is left out. Unless it is said below, a deep level stays put while those edges move, so its depth changes by that edge's shift.", "Only the nearest neighbours are listed, so longer bonds may be left out. An element's sites are numbered in the order in which the structure lists them. HSE06 often makes so wide a gap too narrow, by a few tenths of an eV or, in the widest, by over 2 eV, so levels may lie further from one edge or both than is given, and one just inside the true gap may be missed. The edges' error also passes into the formation energies of charged states, and of those with a shallow or localised carrier.", "The remaining notes are on the crystal's structure and ground state.", "Dy is calculated as trivalent, with its 4f electrons held in the core, so their moment and levels are left out. Its PAW file is pslibrary's, regenerated with an added f projector that was set by agreement with VASP.", "The gap in r²SCAN is usually too narrow, but the 4f levels that are left out, above all Pr's and Tb's, can really lie inside a wide gap, and make the real one narrower still."], "caution": "The crystal's structure or ground state is in some doubt; see the notes after the results.", "structure": {"cell": {"a": 10.598}, "sites": [["Dy", "8a", 0, 0, 0], ["Dy", "24d", 0.2825, 0, 0.25], ["O", "48e", 0.0986, 0.141, 0.6295]], "relaxed_in": "r²SCAN", "starting_structure": "a calculated one from the Materials Project"}, "values": {"host_band_gap_eV": 5.48, "stable_charges": [1, -1], "transition_levels": [{"charges": "+1/-1", "above_valence_band_eV": 3.94, "below_conduction_band_eV": 1.54}], "formation_energy_with_fermi_level_at_valence_band_top_eV": {"+1": -2.59, "0": 1.76, "-1": 5.3}, "formation_energy_with_fermi_level_in_mid_gap_eV": 0.15, "growth_for_these_energies": {"favours_the_defect": "most", "chemical_potentials_from_elements_at_0_K_eV": {"Sn": 0.0, "Dy": -5.28}, "in_equilibrium_with": ["elemental Sn", "solid Dy₂Sn₂O₇ from the Materials Project"]}, "capture_of_a_carrier": {"charge_before": -1, "captures": "hole", "zero_phonon_line_eV": 3.54, "relaxation_energy_eV": 1.22, "mean_phonon_energy_meV": 47, "huang_rhys_factor": 25.8, "classical_barrier_to_nonradiative_capture_eV": 1.1, "emission_peak_if_radiative_eV": 2.32, "emission_width_at_300_K_eV": 0.67}}, "ground_state": {"method": "r²SCAN", "program": "our DFT code", "energy_above_hull_meV_per_atom": 0, "magnetic_order_without_4f_moments": "none"}, "notes_on_the_results": {"notes": ["Charges from +1 to −1 were calculated, in a supercell of 80 atoms whose images lie 10.6 Å apart. There, at one mean-value k-point, away from Γ, VASP relaxed 24 defect structures with PBEsol, and then, with r²SCAN, the best at each charge that the defect held. A relaxation stops, often at its first step in the second functional, once it is predicted to gain under 4 meV more in the first or 8 meV in the second, and that gain is counted. One that runs out of steps may have up to 50 meV left. The size correction (after Kumagai and Oba) uses a static permittivity of 12.8. Each of two sites of Dy had its own search through the charges. The numbers here are for the site Dy1, on which the defect costs least in r²SCAN, to within 0.05 eV, at a charge of −1.", "With r²SCAN, VASP also relaxed the states that are stable or nearly so in a larger supercell, of 160 atoms whose images lie 15.0 Å apart, and corrected them likewise. That changed their energies by 0.00 eV at +1, 0.00 eV at 0 and −0.01 eV at −1. The results include those changes, while the structures, the relaxation that follows a capture and any other state's energy are the first cell's. Counting from the valence-band top, the first cell alone gave (+1/−1) at 3.95 eV.", "The level (+1/−1) takes more than one electron at once (negative U), and there the charge 0 lies 0.41 eV higher.", "At a charge of +1, it has 6 O at 2.12 Å, where Dy had 6 O at 2.28 Å. At a charge of −1, it has 6 O at 2.43 to 2.47 Å, where Dy had 6 O at 2.28 Å.", "At a charge of −1 the defect can capture a hole from the valence-band top, which frees 3.54 eV. The atoms then move, by 2.4 amu^½ Å in mass-weighted distance, and give 1.22 eV to phonons, so the emission peaks at 2.32 eV. Of that relaxation, 0.32 eV is the correction for the cell's size, mostly for the ions' polarisation beyond it. The motion and its forces are only those within the cell. By the forces that set off that motion, the phonons' mean energy is 47 meV, and so the Huang–Rhys factor is 26. That makes the band 0.57 eV wide at half its height in the cold, and 0.67 eV at 300 K. The two states' parabolas cross 1.1 eV up, which is the classical barrier to capture without light. Any error in HSE06's gap passes into these energies. This capture is at the level (0/−1), 3.54 eV above the valence-band top and 1.94 eV below the conduction-band bottom. That isn't among the levels above, since the state at a charge of 0 misses being stable by 0.41 eV where it comes nearest. In that state, with one unpaired electron and 39% of the atoms' spin on one Sn, it has 6 O at 2.28 Å, where Dy had 6 O at 2.28 Å. Stiff modes rule the phonons' mean energy, so the Huang–Rhys factor is a lower bound. The hole is taken from its band's edge, though by this method it first traps itself in this crystal, by 0.48 eV, which would lower the zero-phonon line by as much. In our tests in GaN, this method's emission peaks were 0.15 to 0.9 eV too low.", "The levels on the other site are only for information, and are from r²SCAN's energies in the first supercell, counted from HSE06's valence-band top. On Dy2 it costs 0.15 eV more in mid-gap, and has (+1/−1) at 3.98 eV.", "O₂ is taken as no richer than at 1000 K and 1 bar, and all else is at 0 K. With the Fermi level less than 2.59 eV above the valence-band top, or less than 0.19 eV below the conduction-band bottom, its energy is below zero, so it would form until it had pushed the Fermi level back.", "The functionals r²SCAN, HSE06 and DD-RSH-CAM agree that this defect can turn positive (a donor level) or negative (an acceptor level), and that it is stable at a charge of +1 and −1. A level counts here however deep it is, and needn't dope the crystal. The one level that can be compared is (+1/−1): r²SCAN, HSE06 and DD-RSH-CAM put it 72%, 72% and 72% of the way up their gaps, and differ by under 1% of the gap. These results aren't independent: each hybrid starts from r²SCAN's structures and spins and tries no other charge, and r²SCAN takes HSE06's band edges.", "The remaining notes are on the crystal's structure and ground state.", "Only estimates put some other structures of this formula higher, so one may still be lower. They rest partly on a stored DFT result in VASP's r²SCAN+rVV10, shifted by a fit to the scale of our DFT code's r²SCAN, and partly on a structure that a learned potential relaxed, and DFT didn't."]}, "run_times": {"this_property": ["Our DFT code, r²SCAN single point (40 atoms, 3×3×3 k-mesh): 10 s on 4 vCPUs (AMD EPYC).", "Our DFT code, HSE06 single point with band energies (40 atoms, 2×2×2 k-mesh, bands at 2 k-points): 2.6 min on 16 vCPUs (AMD EPYC).", "Our DFT code, r²SCAN single point with band energies (40 atoms, 32 k-points, bands at 4 k-points): 18 s on 4 vCPUs (AMD EPYC).", "Our DFT code, r²SCAN DFPT Γ-point phonons, permittivity and Born charges with their ground state (40 atoms, 3×3×3 k-mesh): 9.3 min on 16 vCPUs (AMD EPYC).", "pydefect, finite-size charge corrections, 25 runs: 2 to 3 s each on 4 vCPUs (AMD EPYC), summing to 64 s.", "Its runs, timed or not, include those on the perfect crystal, and any on an element, but not those behind its hull of competing phases."]}}